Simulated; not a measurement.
{"formula": "Rb3Sr2SbO6", "space_group": "C2/m", "property": "band gap", "method": {"name": "HSE06, without phonons or spin–orbit coupling, but for the values that name the coupling", "program": "dft", "known_error": "In our tests on 31 oxides and halides of Zn, Cd, Ga, In, Ge, Sn or Sb, HSE06's gap was nearly always narrower than the measured one, by 0.55 eV on average."}, "notes": ["The change that spin–orbit coupling makes to the gap is from HSE06 made self-consistent with it.", "Coordinates of k are in the reciprocal axes of the conventional cell."], "structure": {"cell": {"a": 6.176, "b": 10.679, "c": 6.75, "beta": 107.72}, "sites": [["Rb", "2a", 0, 0, 0], ["Rb", "4g", 0, 0.3315, 0], ["Sr", "4h", 0, 0.1666, 0.5], ["Sb", "2d", 0, 0.5, 0.5], ["O", "4i", 0.2855, 0, 0.6803], ["O", "8j", 0.1972, 0.3624, 0.6777]], "relaxed_in": "r²SCAN", "starting_structure": "a calculated one from the Alexandria database"}, "values": {"band_gap_eV": 3.86, "gap_type": "direct", "valence_top_at": "Γ", "conduction_bottom_at": "Γ", "least_direct_gap_eV": 3.86, "band_gap_with_spin_orbit_eV": 3.86, "least_direct_gap_with_spin_orbit_eV": 3.86}, "ground_state": {"method": "r²SCAN", "program": "dft", "energy_above_hull_meV_per_atom": 0, "band_gap_eV": 2.9, "band_gap_with_spin_orbit_eV": 2.9, "magnetic_order": "none"}, "notes_on_the_results": {"notes": ["The valence bands are as high at the zone-boundary point k = (0, 0, 0.5), to within 0.01 eV."]}, "run_times": {"this_property": ["HSE06 single point with band energies, 2 runs (12 atoms): 16 s (3×3×3 k-mesh, bands at 1 k-point) and 22 s (45 k-points, bands at 7 k-points) on 16 vCPUs (Intel Xeon).", "HSE06+SOC single point with band energies (12 atoms, 3×3×3 k-mesh, bands at 1 k-point): 31 s on 16 vCPUs (AMD EPYC).", "Together these used 18 vCPU-minutes."]}}